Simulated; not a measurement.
{"formula": "TiNi", "space_group": "P31m", "property": "magnetic ground state among collinear orders", "method": {"name": "r²SCAN", "program": "dft", "known_error": "On metals with no moment on V to Ni or in an f shell in our tests, it told rightly whether a magnet has a net moment or is an antiferromagnet in 4 of 7, gave moments to 7 of 18 that have no magnetic order, and made weak magnets' moments several times too large. Its competing phases and elements may have used one too. Put on one zero, their energies agreed within 0.13 meV per atom in nine of ten, but about one magnetic run in fifty ended in another state."}, "notes": ["The moments are spins alone, and a site's is that within a sphere whose radius is about 0.4 of its atom's shortest bond.", "A label such as Ti1 counts that element's sites, in the structure's order.", "The polarisation is averaged over about 0.1 eV.", "Moments that are too large can reverse the polarisation's sign, as they do in iron.", "In our tests r²SCAN made most magnetic metals' net moments too large, a few by over half. A weak moment can be several times too large, and even a large one may not be real."], "caution": "Some of these results are doubtful; see the notes after them.", "structure": {"cell": {"a": 7.216, "c": 5.318}, "sites": [["Ti", "1a", 0, 0, 0], ["Ti", "2b", "1/3", "2/3", 0.1133], ["Ti", "3c", 0.3226, 0, 0.7122], ["Ti", "3c", 0.6611, 0, 0.4187], ["Ni", "1a", 0, 0, 0.4565], ["Ni", "2b", "1/3", "2/3", 0.6556], ["Ni", "3c", 0.3094, 0, 0.1899], ["Ni", "3c", 0.64, 0, 0.9282]], "relaxed_in": "r²SCAN", "starting_structure": "a calculated one from the Materials Project"}, "values": {"magnetic_order": "ferromagnetic", "kind_of_order_is_decided_in_this_method": true, "net_moment_μB_per_formula_unit": 0.4, "magnetisation_T": 0.17, "site_moments_μB": {"Ti1": 0.21, "Ti2": 0.06, "Ti3": 0.33, "Ti4": 0.37, "Ni1": -0.12, "Ni4": 0.18}, "spin_polarisation_at_fermi_level_percent": 28, "list_of_orders": [{"order": "parallel spins", "energy_meV_per_magnetic_atom": 0}, {"order": "no moments", "energy_meV_per_magnetic_atom": 31}]}, "ground_state": {"method": "r²SCAN", "program": "dft", "energy_above_hull_meV_per_atom": 28}, "notes_on_the_results": {"notes": ["By their coarse meshes of k-points, the list's energies can be several meV off.", "The crystal lies 28 meV per atom above another structure of this formula, one from the Materials Project in space group P2_1/m.", "This is the lowest state found from nine collinear starts. The list's distances and energies, per magnetic atom, are from rougher runs with fewer k-points, on the structure relaxed from parallel spins. With the two compared states relaxed and with the full k-points, the best other state lies 22 meV per magnetic atom higher. The atoms that count as magnetic here are 7/9 of the Ti."]}}